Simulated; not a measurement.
{"material": "amorphous B₅₈Si₂₇Al₁₅ oxide", "nominal_atomic_percent": {"Al": 5.69, "B": 22.01, "O": 62.05, "Si": 10.25}, "how_its_cells_were_made": "The learned potential PET-MAD-S 1.6 cooled 6 melts of about 101 atoms (starting temperature 3800 to 4400 K) at 100 to 120 K/ps, with its pressure corrected to DFT's, to 45% of their starting temperature, and then to 300 K in a few ps. VASP, in r²SCAN+rVV10 without spin, then relaxed each glass's atoms and volume at 0 K. Springs kept the hot anions from pairing. So fast a quench leaves more disorder than a real glass has, and the composition may really crystallise or unmix.", "caution": "Some of these results are doubtful; see the notes after them.", "cell": "Number 4 of 6. One cell's values scatter about the glass's.", "atoms_in_the_cell": {"Al": 6, "B": 22, "O": 62, "Si": 10}, "structure": {"method": "A learned potential's quench, last relaxed in r²SCAN+rVV10 by our DFT code.", "cubic_cell_side_angstrom": 10.993, "positions_angstrom": {"Al": [[0.24, 4.96, 2.62], [2.65, 6.53, 6.03], [7.21, 10.2, 3.75], [7.72, 2.2, 4.01], [3.15, 2.33, 9.75], [8.09, 9.7, 6.77]], "B": [[0.59, 1.38, 6.6], [7.38, 1.18, 8.24], [2.58, 7.82, 3.81], [10.47, 8.16, 7.52], [6.23, 5.63, 8.98], [10.94, 5.92, 6.76], [9.07, 3.7, 2.35], [1.87, 1.81, 2.27], [7.49, 6.33, 2.06], [4.76, 4.72, 7.23], [2.85, 0.71, 7.58], [4.48, 9.45, 3.98], [1.68, 5.03, 9.79], [8.03, 5.63, 10.66], [3.42, 0.83, 4.03], [9.36, 7.21, 3.29], [9.19, 1.97, 9.65], [0.33, 9.37, 0.57], [6.83, 0.37, 1.88], [6.14, 7.86, 7.68], [5.55, 2.1, 0.59], [6.36, 2.7, 6.65]], "O": [[3.31, 1.88, 8.08], [3.95, 5.61, 6.73], [0.89, 8.17, 0.19], [10.03, 1.7, 10.7], [2.0, 6.32, 9.68], [7.4, 0.12, 7.45], [6.22, 0.91, 0.79], [2.61, 2.82, 1.7], [10.13, 3.81, 1.7], [9.62, 9.15, 7.31], [10.8, 7.22, 6.52], [9.42, 3.02, 8.8], [2.28, 1.41, 3.51], [8.0, 7.17, 3.01], [0.03, 10.54, 4.21], [1.44, 5.2, 1.42], [8.01, 3.66, 3.04], [9.32, 1.57, 4.0], [3.66, 10.54, 3.74], [3.61, 10.55, 7.57], [0.1, 7.94, 8.73], [1.66, 1.62, 10.19], [5.34, 4.71, 8.45], [0.81, 1.25, 1.65], [0.52, 4.01, 4.04], [0.78, 2.73, 6.4], [5.14, 3.56, 6.39], [6.76, 0.99, 3.19], [7.05, 2.51, 5.54], [6.59, 2.3, 7.9], [2.31, 6.6, 4.34], [3.9, 8.22, 3.85], [8.23, 6.1, 0.92], [4.25, 1.59, 4.84], [2.68, 8.1, 6.73], [6.91, 8.47, 6.78], [2.6, 8.81, 9.23], [9.14, 5.42, 9.89], [4.04, 4.98, 1.49], [6.31, 5.72, 2.3], [9.85, 8.34, 3.88], [7.41, 10.15, 2.0], [10.15, 6.18, 3.04], [6.63, 6.71, 8.28], [1.18, 5.32, 6.33], [4.91, 8.31, 8.1], [8.09, 1.21, 9.42], [0.55, 4.43, 9.39], [4.56, 2.18, 10.7], [5.77, 9.54, 4.32], [2.86, 3.81, 5.14], [1.59, 8.62, 3.32], [1.58, 0.56, 7.02], [6.78, 5.34, 10.2], [10.72, 9.5, 1.77], [0.39, 10.43, 10.72], [2.67, 4.14, 10.35], [10.03, 5.15, 7.4], [5.09, 3.89, 3.71], [8.43, 10.38, 5.06], [10.34, 0.85, 6.34], [5.97, 3.18, 1.35]], "Si": [[4.3, 3.2, 4.92], [0.47, 1.03, 0.05], [1.28, 3.88, 5.41], [5.39, 4.43, 2.18], [0.1, 9.2, 3.31], [10.01, 4.51, 8.89], [9.82, 0.35, 4.89], [3.46, 8.95, 7.85], [1.39, 7.85, 9.68], [2.68, 4.29, 1.05]]}}, "density": {"method": "The volume that VASP's r²SCAN+rVV10 gave after the learned potential's quench.", "known_error": "It was 4% from the measured density (root mean square) in 45 oxide glasses and dense films.", "g_per_cm3": 2.09}, "thermal_conductivity": {"method": "Calculated by the harmonic theory of Allen and Feldman, in r²SCAN+rVV10 without spin, by our plane-wave PAW DFT code. That relaxed the cell's atoms again at its volume, to 0.003 eV/Å, and found its force constants by perturbation theory, at 500 eV and Γ. They were interpolated to 4×4×4 wavevectors, with the long-ranged forces of the Born charges. A mode's diffusivity sums its couplings to the others by the heat flux, and we gave that sum's delta function a Gaussian's standard deviation of 1.8 meV, which is four spacings of the lower half of the modes. The modes have Bose–Einstein statistics, and the structure is frozen at every temperature. Anharmonicity, the long free paths of sound waves, any electrons' heat and a film's interfaces are left out.", "known_error": "It usually reads low, and it failed its check on films. For about 55 bulk oxide glasses at room temperature, it gave a median 0.8 of the measured value, and 0.65 to 1.1 for eight in ten. About a quarter of those were measured as diffusivities, which we multiplied by our own heat capacities. For 19 oxide and nitride films the median was 0.8 too, but that range was 0.5 to 1.6, and it predicted the changes between one laboratory's films no better than assuming none. In–Zn and In–Ga–Zn oxides read 0.45 to 0.75, and no oxide of Hf or Zr could be checked. Other temperatures are nearly unchecked, and the cold values can be much lower still, as Si₃N₄'s was at 100 K.", "at_300_k_w_per_m_k": 0.721, "along_x_y_and_z_at_300_k_w_per_m_k": [0.81, 0.714, 0.638], "by_temperature_w_per_m_k": {"100 K": 0.373, "150 K": 0.497, "200 K": 0.591, "250 K": 0.663, "300 K": 0.721, "400 K": 0.806, "500 K": 0.865, "600 K": 0.906}}, "dielectric_response": {"method": "Perturbation theory in r²SCAN+rVV10 by our DFT code, on a shifted 2×2×2 mesh, with the ions' part from the harmonic modes at Γ. One soft mode can dominate that part in a cell.", "known_error": "These weren't themselves checked against measurements. In 356 oxide cells both constants were a median 2% above those of a method in VASP, whose static constant erred by about 25% against measured oxides. That one was 1.6 to 1.8 times too high for five of nine films with much La or Zr, and only 0.4 to 0.6 of the four highest measured constants, those of Nb₂O₅, SrTa₂O₆, LaLuO₃ and a bismuth borate.", "electronic_dielectric_constant": 2.21, "static_dielectric_constant": 4.08, "mean_born_charges_e": {"Al": 2.73, "B": 2.23, "O": -1.58, "Si": 3.27}}, "notes_on_the_results": {"caution": ["In this cell, as last relaxed in r²SCAN+rVV10 by our DFT code, boron has only two neighbours within 2 Å at 1 of 22 sites. The learned potential's fast quench often leaves such atoms, which a real glass needn't have. In r²SCAN+rVV10, cells with them typically have a harmonic mode at 1,800 to 2,100 cm⁻¹, which cells without them lack."]}, "run_times": ["r²SCAN+rVV10 relaxation, perturbation theory with a field and Allen–Feldman sums in our DFT code (100 atoms): 391 s on 16 vCPUs (AMD EPYC)."]}